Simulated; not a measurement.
{"formula": "GeAs", "space_group": "C2/m", "property": "Seebeck coefficient against doping and temperature", "of": {"carriers": "electrons"}, "method": {"name": "Boltzmann equation at a constant relaxation time, on r²SCAN's bands with spin–orbit coupling and without rVV10", "program": "The DFT code and BoltzTraP2 26.3.1", "known_error": "In our tests on 18 doped crystals with gaps under 1 eV in r²SCAN, it missed 76 measured coefficients by 24 μV/K in the median, and nine in ten by under 100. Our checks add no k-points between the lines that a note describes, so a value can occasionally be off by several times what they show, above all where many bands cross near an edge, as in a supercell."}, "notes": ["Each mass is that of one parabolic band with as many electrons and the same conductivity or Seebeck coefficient. Those are of the electrons alone, and count the undoped crystal's own among them.", "The values without an axis are for grains of all orientations side by side. In so low a symmetry the axes are the conductivity's principal ones, which are found anew at each doping and temperature.", "While one sign of carrier conducts, the coefficient depends on how the relaxation time changes with energy, and not on its length. The second set of values has scattering in proportion to the density of states, which in doped crystals missed measurements by more, nearly always falling short, and sometimes had the wrong sign.", "Doping only moves the Fermi level in the static crystal's bands, which is crude at 10²¹ per cm³. Phonon drag and polarons are left out, and whether the crystal can be so doped or so heated isn't calculated."], "caution": "Some of these results are doubtful; see the notes after them.", "structure": {"cell": {"a": 15.964, "b": 3.783, "c": 9.617, "beta": 102.86}, "sites": [["Ge", "4i", 0.0678, 0, 0.0901], ["Ge", "4i", 0.2576, 0, 0.7117], ["Ge", "4i", 0.3713, 0, 0.578], ["As", "4i", 0.034, 0, 0.3301], ["As", "4i", 0.3426, 0, 0.3171], ["As", "4i", 0.3433, 0, 0.9561]], "relaxed_in": "r²SCAN+rVV10", "starting_structure": "a calculated one from the Materials Project"}, "values": {"net_doping_per_cm3": [1e+18, 1e+19, 1e+20, 1e+21], "seebeck_coefficient_microvolt_per_K": {"300 K": [-335, -214, -142, -52], "600 K": [-574, -389, -227, -98], "900 K": [-276, -461, -292, -135]}, "seebeck_coefficient_with_scattering_by_density_of_states_microvolt_per_K": {"300 K": [-208, -46, 18, -9], "600 K": [-370, -181, -39, -31], "900 K": [-246, -271, -109, -47]}, "seebeck_coefficient_by_axis_microvolt_per_K": {"best conducting": {"300 K": [-326, -198, null, -63], "600 K": [-567, -382, -229, -111], "900 K": [-33, -470, -300, -146]}, "second": {"300 K": [-322, -198, null, -39], "600 K": [-565, -382, -227, -79], "900 K": [-321, -466, -282, -115]}, "third": {"300 K": [null, -286, -149, -54], "600 K": [-598, -409, -225, -104], "900 K": [-568, -442, -291, -141]}}, "conductivity_over_relaxation_time_1e18_per_ohm_m_s": {"300 K": [0.16, 1.3, 9.0, 63], "600 K": [0.092, 0.89, 7.8, 60], "900 K": [0.19, 0.74, 6.9, 57]}, "conductivity_over_relaxation_time_by_axis_1e18_per_ohm_m_s": {"best conducting": {"300 K": [0.21, 1.6, 10, 75], "600 K": [0.11, 1.0, 8.8, 74], "900 K": [0.21, 0.87, 8.0, 71]}, "second": {"300 K": [0.19, 1.5, 9.9, 70], "600 K": [0.099, 0.96, 8.6, 63], "900 K": [0.21, 0.77, 7.2, 56]}, "third": {"300 K": [null, 0.72, 7.1, 44], "600 K": [0.069, 0.68, 6.1, 45], "900 K": [0.14, 0.59, 5.4, 44]}}, "undoped_seebeck_coefficient_microvolt_per_K": {"600 K": -133, "900 K": -92}, "undoped_seebeck_coefficient_with_scattering_by_density_of_states_microvolt_per_K": {"600 K": -412, "900 K": -140}, "undoped_seebeck_coefficient_by_axis_microvolt_per_K": {"best conducting": {"600 K": 195, "900 K": 166}, "second": {"600 K": -238, "900 K": -145}, "third": {"600 K": -692, "900 K": -559}}, "undoped_conductivity_over_relaxation_time_1e18_per_ohm_m_s": {"600 K": 0.0091, "900 K": 0.17}, "undoped_conductivity_over_relaxation_time_by_axis_1e18_per_ohm_m_s": {"best conducting": {"600 K": 0.012, "900 K": 0.22}, "second": {"600 K": 0.0095, "900 K": 0.18}, "third": {"600 K": 0.0055, "900 K": 0.1}}, "undoped_carriers_of_each_sign_per_cm3": {"600 K": 5.7e+16, "900 K": 1.3e+18}, "fermi_level_above_the_conduction_band_bottom_eV": {"300 K": [-0.01, 0.06, 0.15, 0.32], "600 K": [-0.15, -0.03, 0.1, 0.3], "900 K": [-0.28, -0.15, 0.03, 0.28]}, "conductivity_mass_in_electron_masses": {"300 K": [0.18, 0.22, 0.31, 0.45], "600 K": [0.31, 0.32, 0.36, 0.47], "900 K": [0.39, 0.39, 0.41, 0.49]}, "seebeck_mass_in_electron_masses": {"300 K": [0.29, 0.5, 1.2, 1.8], "600 K": [0.96, 1.0, 1.3, 1.8], "900 K": [1.4, 1.4, 1.5, 1.8]}, "highest_power_factor_over_relaxation_time_1e10_W_per_m_K2_s": {"300 K": 19, "600 K": 58, "900 K": 100}, "doping_at_that_power_factor_per_cm3": {"300 K": 2e+20, "600 K": 1e+21, "900 K": 1e+21}, "seebeck_coefficient_at_that_power_factor_microvolt_per_K": {"300 K": -120, "600 K": -100, "900 K": -135}, "gap_of_these_bands_eV": 0.67}, "ground_state": {"method": "r²SCAN+rVV10", "program": "dft", "energy_above_hull_meV_per_atom": 0, "magnetic_order": "none"}, "notes_on_the_results": {"notes": ["The undoped crystal's own electrons and holes change the coefficient by 10 μV/K or more up to 10¹⁹ per cm³ at 900 K, and the second set's often at heavier doping and lower temperature too. Those values hang on the gap, and on giving electrons and holes the same relaxation time. r²SCAN usually makes a gap too narrow. HSE06 gives these bands a gap of 0.93 eV.", "The bands have a gap of 0.67 eV, against a gap of 0.68 eV without spin–orbit coupling.", "Within 0.3 eV of their bottom, the conduction bands have minima at the zone-boundary point k = (1, 0, −0.5) (one valley), at a point near k = (0.99, 0.47, −0.5) (2 valleys, 0.11 eV higher), at a point near k = (0.18, 0.39, −0.52) (2 valleys, 0.13 eV higher), at a point near k = (0.54, 0, 0.21) (2 valleys, 0.22 eV higher) and further off at other points. Here k is in the reciprocal axes of the conventional cell. Valleys with a barrier of under 15 meV between them count as one. Where two bands cross, the interpolation can make the crossing look like a valley.", "The sums count the calculated bands' states within 1.2 eV of the band edges, with BoltzTraP2's limit on the Fermi function's argument (fd._FD_XMAX) set to 60. For the second set, our script finds the mean squared velocity at each energy in bins of 0.005 meV, on up to eight randomly shifted k-meshes.", "BoltzTraP2 interpolated the bands from 1,388 k-points that symmetry leaves distinct, and misses further points near the edges by about 1 meV. The crystal's lattice planes lie up to 9.4 Å apart, so each k-point near a band edge was put on a line of 12 across the zone, at right angles to those planes. As a check, the sums were repeated with lines of half as many, and with a Fourier series that is smoother from one line to the next, each time with other random shifts. That changes the given tables of Seebeck coefficients and conductivities by 4% or less, with a coefficient's size taken as at least 86 μV/K and at most 500. Any that it changes by over 5%, or doesn't give, is null, as is an axis's coefficient wherever its conductivity is. So is any mass or power factor that rests on one, or itself changes by over 10%, or whose best doping isn't settled.", "The undoped values hang on the gap, and the coefficient above all on the assumption that electrons and holes have the same relaxation time. At 600 K they hold only for a perfect crystal, since a real one's defects can outnumber so few carriers. At 300 K so few carriers cross the gap that they aren't given.", "The highest power factor is sought among the dopings of 10¹⁷ to 10²¹ per cm³ that give the coefficient the carriers' own sign, and leave the Fermi level within 0.5 eV of the gap. At 900 K it is still rising at one of those limits.", "The remaining notes are on the crystal's structure and ground state.", "At its size, the gap in r²SCAN+rVV10 is typically 20 to 40% too narrow, by our tests, and can be under half the real one."]}, "run_times": {"this_property": ["r²SCAN single point, 2 runs (12 atoms): 10 s (36 k-points) and 20 s (144 k-points) on 4 vCPUs (AMD EPYC).", "r²SCAN single point with band energies (12 atoms, 96 k-points, bands at 158 k-points): 15 s on 16 vCPUs (AMD EPYC).", "r²SCAN single point with band energies, 2 runs (12 atoms, 96 k-points): 21 s (bands at 26 k-points) and 22 s (bands at 17 k-points) on 4 vCPUs (AMD EPYC).", "r²SCAN+SOC single point with band energies, 9 runs (12 atoms, 81 k-points): from 31 s (bands at 43 k-points) to 8.4 min (bands at 203 k-points) on 16 vCPUs, summing to 20 min.", "BoltzTraP2, band interpolation and Boltzmann transport, 3 runs (12 atoms, 9 bands): from 27 s to 57 s (both of those: 1,388 irreducible k-points) on 4 vCPUs (AMD EPYC), summing to 2.2 min.", "BoltzTraP2, band interpolation and search for valleys (12 atoms, 9 bands, 581 irreducible k-points): 15 s on 4 vCPUs (AMD EPYC).", "Together these used 5.7 vCPU-hours."]}}